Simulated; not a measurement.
{"formula": "Ga7AlSb8", "space_group": "F-43m", "property": "doping limits", "method": {"name": "r²SCAN+rVV10 supercells of the charged native defects, at one k-point, corrected for their size, and set against HSE06's band edges, with the energies of some that come near setting a limit from a larger supercell of 128 atoms", "program": "VASP 6.6.1, with our DFT code for the band edges and the permittivity, and pydefect 0.10.1 for the correction", "known_error": "Where two crystals' limits differed by 0.75 eV or more, the one with the lower value had reached the higher measured carrier density in 26 of 26 p-type pairs, mostly against three oxides, and 36 of 47 n-type ones, and in wide gaps the limits can be too hopeful by 0.7 eV or more."}, "notes": ["A limit is the Fermi level at which the first of these native defects costs nothing, and says nothing of whether a dopant dissolves or is shallow.", "The remaining notes are on the crystal's structure and ground state.", "Without spin–orbit coupling, a narrow gap in r²SCAN+rVV10 of a compound of Sb, Te, Hg or Tl can be too wide as well as too narrow.", "With spin–orbit coupling a gap in r²SCAN+rVV10 is usually too narrow, so it needn't be nearer the real one than the gap without."], "caution": "Some of these results are doubtful; see the notes after them.", "values": {"host_band_gap_eV": 0.93, "p_type_limit_above_valence_band_eV": -0.78, "n_type_limit_below_conduction_band_eV": -0.13, "growth_for_these_limits": "the best for each doping"}, "structure": {"cell": {"a": 12.222}, "sites": [["Ga", "4a", 0, 0, 0], ["Ga", "24g", 0.0002, 0.25, 0.25], ["Al", "4b", 0.5, 0.5, 0.5], ["Sb", "16e", 0.3746, 0.3746, 0.3746], ["Sb", "16e", 0.875, 0.875, 0.875]], "relaxed_in": "r²SCAN+rVV10", "starting_structure": "an ordered model of a disordered alloy, made by putting other elements into a structure from the Materials Project or the Crystallography Open Database and relaxing it with the learned potential PET-OMat"}, "ground_state": {"method": "r²SCAN+rVV10", "program": "our DFT code", "energy_above_hull_meV_per_atom": 1, "magnetic_order": "none"}, "notes_on_the_results": {"notes": ["The limits are from vacancies of Ga, Al and Sb; interstitial Ga, Al and Sb; the antisites Sb on Ga, Sb on Al, Ga on Sb, Ga on Al and Al on Sb. Net charges are in brackets, with any spin. With its electrons paired, each is taken at its usual charges, or, if it has none, at growing charges of both signs, up to one that is too great for it, and beyond 4 only as far as its ions' full charges lead. Unpaired electrons are tried where one of those states has a level for them. A listed state needn't be the defect's stable one anywhere in the gap, and at a high charge may include carriers that the host traps beside it. The supercell has 64 atoms, and its images lie 12.2 Å apart. There, at one mean-value k-point, away from Γ, VASP relaxed 110 defect structures with PBEsol, and then, with r²SCAN+rVV10, each defect's best at each charge that it held. A relaxation stops, often at its first step in the second functional, once it is predicted to gain under 4 meV more in the first or 8 meV in the second, and that gain is counted. One that runs out of steps may have up to 50 meV left. The size correction (after Kumagai and Oba) uses a static permittivity of 15.6.", "Aligned by the mean electrostatic potential, HSE06's valence-band top lies 0.15 eV below r²SCAN+rVV10's, and its conduction-band bottom 0.22 eV above r²SCAN+rVV10's, whose gap is 0.56 eV with the supercell's settings. These values leave out spin–orbit coupling, which narrows the ground state's gap by 0.21 eV. The chemical potentials are bounded by the crystal's competing phases, calculated in our DFT code with r²SCAN+rVV10 at 0 K. Any lower form of its own formula is ignored. These energies put the crystal 1 meV per atom above its competing phases of other formulas, which is within the functional's error, so it is taken as level with them, which narrows the chemical potentials' range or fixes them.", "With r²SCAN+rVV10, VASP also relaxed the defects that come within 0.2 eV of setting a limit in a larger supercell, of 128 atoms whose images lie 17.3 Å apart, and corrected them likewise. That changed their energies by +0.02 eV for Sb on Al (2+), +0.02 eV for Sb on Ga (2+), +0.02 eV for interstitial Al (3+), +0.01 eV for the Al vacancy (3−), +0.02 eV for Ga on Sb (2−) and +0.04 eV for the Ga vacancy (3−). The results include those changes, while the structures and the other defects' energies are the first cell's. The first cell alone gave a p-type limit of −0.77 eV and an n-type limit of −0.12 eV. In our tests, doubling the cell once more moved such defects' pinning levels by 0.03 eV on average, either way, and by 0.16 at most.", "p-type limit: −0.78 eV, counted from the valence-band top into the gap, and so inside the band. Only with the Fermi level there would Sb on Al (2+) cost nothing. This is with chemical potentials, counted from the elements at 0 K, of 0.00 eV for Ga, −0.06 eV for Al and −0.41 eV for Sb, in equilibrium with elemental Ga, solid AlSb from the Materials Project and solid GaSb from the Materials Project.", "In that growth, with the Fermi level at the valence-band top, the formation energies, in the order in which the donors would pin it, are 1.55 eV for Sb on Al (2+), 1.59 eV for Sb on Ga (2+), 2.69 eV for interstitial Al (3+), 2.24 eV for interstitial Al (2+, spin 1/2), 3.63 eV for interstitial Sb (3+), 1.21 eV for interstitial Ga (+), 1.81 eV for Sb on Ga (+, spin 1/2), 1.82 eV for interstitial Al (+), 3.64 eV for interstitial Sb (2+, spin 1/2), 1.84 eV for Sb on Al (+, spin 1/2), 2.59 eV for the Sb vacancy (+) and 3.42 eV for interstitial Sb (+). Where a defect costs more at a greater charge, by these energies it never takes that charge with the Fermi level in the gap. Sb on Al (2+) has 4 Sb at 2.84 Å, where Al had 4 Sb at 2.65 Å.", "n-type limit: −0.13 eV, counted from the conduction-band bottom into the gap, and so inside the band. Only with the Fermi level there would the Al vacancy (3−) and Ga on Sb (2−) cost nothing. By HSE06's edges that is too near the edge to tell whether n-type doping is hindered. This is with chemical potentials, counted from the elements at 0 K, of −0.28 eV for Ga, −0.34 eV for Al and −0.13 eV for Sb, in equilibrium with solid AlSb from the Materials Project and solid GaSb from the Materials Project.", "In that growth, with the Fermi level at the conduction-band bottom, the formation energies, in the order in which the acceptors would pin it, are 0.39 eV for the Al vacancy (3−), 0.26 eV for Ga on Sb (2−), 0.44 eV for the Ga vacancy (3−), 0.67 eV for Al on Sb (2−), 1.53 eV for the Sb vacancy (3−), 0.93 eV for Ga on Sb (−, spin 1/2), 2.02 eV for the Sb vacancy (2−, spin 1/2), 2.59 eV for the Sb vacancy (−) and 3.10 eV for interstitial Sb (−). Around the Al vacancy (3−), its 4 nearest Sb (at first 2.65 Å away) move by 0.3 to 0.5 Å inwards.", "The Sb vacancy (3+), the Sb vacancy (2+), interstitial Ga (3+) and interstitial Ga (2+) are left out, since each doesn't hold that charge here, and takes electrons from the valence band or from distant atoms. Interstitial Sb (3−), interstitial Sb (2−), Ga on Al (2−) and Ga on Al (−) are left out, since each doesn't hold that charge here, and gives electrons to the conduction band or to distant atoms. Whether a defect holds a charge was tested only in PBEsol or r²SCAN, so a state that is left out might be held with the Fermi level between r²SCAN's band edge and HSE06's. Both limits lie beyond r²SCAN's own band edges, so such a state could pin the Fermi level sooner. A hole or an electron in a wide orbital that is made of a band's own states is taken to move with that band's edge from r²SCAN to HSE06. The formation energies above include that change, which is 0.30 eV for interstitial Al (3+), 0.15 eV for interstitial Al (2+, spin 1/2), 0.30 eV for the Sb vacancy (−), 0.15 eV for the Sb vacancy (2−, spin 1/2) and 0.15 eV for Ga on Sb (−, spin 1/2). Far inside a band, a charge state that wasn't calculated can form first. So may one that the defect doesn't hold at the band's edge. Such a limit can therefore be too hopeful, by up to about 1 eV."]}, "run_times": {"this_property": ["Our DFT code, r²SCAN single point, 2 runs (16 atoms): 11 s (3×3×3 k-mesh) and 19 s (5×5×5 k-mesh) on 4 vCPUs (AMD EPYC).", "Our DFT code, r²SCAN single point with band energies (16 atoms, 4×4×4 k-mesh, bands at 32 k-points): 13 s on 16 vCPUs (AMD EPYC).", "Our DFT code, r²SCAN single point with band energies, 3 runs (16 atoms, 4×4×4 k-mesh): from 15 s (bands at 4 k-points) to 25 s (bands at 11 k-points) on 4 vCPUs (AMD EPYC), summing to 61 s.", "Our DFT code, HSE06 single point with band energies (16 atoms, 4×4×4 k-mesh, bands at 1 k-point): 1.8 min on 16 vCPUs (AMD EPYC).", "Our DFT code, r²SCAN DFPT Γ-point phonons, permittivity and Born charges with their ground state (16 atoms, 5×5×5 k-mesh, further k-points of its own for the field's response): 2.7 min on 16 vCPUs (AMD EPYC).", "pydefect, finite-size charge corrections, 137 runs: 2 to 4 s each on 4 vCPUs, summing to 6.2 min.", "Its runs, timed or not, include those on the perfect crystal, and any on an element, but not those behind its hull of competing phases."]}}